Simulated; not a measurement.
{"formula": "Bi2Se3", "space_group": "R-3m", "property": "relaxed structure and ground state", "method": {"name": "OFR2", "program": "VASP 6.6.1", "in_general": "The crystal is relaxed with density functional theory in VASP, a plane-wave PAW code, using OFR2, a meta-GGA functional that takes the density's Laplacian in place of the orbitals' kinetic energy, with spin. DFT starts from a learned potential's guess (PET-MAD or PET-OMat) where that lies near the starting structure, and from the starting structure too where the guess goes far. A few collinear magnetic orders are tried wherever a moment survives, and the relaxation keeps the starting symmetry unless such an order lowers it. All this is at 0 K, for perfectly ordered crystals, without zero-point energy, spin–orbit coupling, a Hubbard U or long-range dispersion forces. VASP gives the energies, forces and stresses, and our own optimiser moves the atoms and the cell, with the stress corrected for the finite cutoff. In our tests 14 of 17 magnets with up to four atoms gave a result, for 4 to 38 core-hours each, and most larger ones hadn't after three hours on 16 CPUs. Its stress missed its energy's slope by enough to move the volumes of elemental H, Mn and Fe by 4 to 5%, and its forces on Zr were noisy by up to 0.08 eV/Å. Two elements that it doesn't take here converged in it to energies that seem too low by over 0.1 eV per atom, and a compound could do the same.", "caveats": ["Spin–orbit coupling, which is left out, may narrow or close this gap. In our tests on 266 insulators with bismuth, pooled over methods from PBE and r²SCAN to hybrids and G₀W₀, it took 0.45 eV off the gap in the median, and up to 1.7.", "In our tests this functional took one or more elements, which it isn't run on, to energies that seem too low by over 0.1 eV per atom. A compound could do the same."]}, "values": {"volume_Å3_per_atom": 28.69, "density_g_per_cm3": 7.58, "formation_energy_eV_per_atom": -0.408, "band_gap_eV": 0.46, "least_direct_gap_eV": 0.46, "magnetic_order": "none"}, "structure": {"cell": {"a": 4.127, "c": 29.168}, "sites": [["Bi", "6c", 0, 0, 0.3991], ["Se", "3a", 0, 0, 0], ["Se", "6c", 0, 0, 0.2142]], "relaxed_in": "OFR2", "starting_structure": "a measured one from the Crystallography Open Database", "before_relaxation": {"space_group": "R-3m", "cell": {"a": 4.143, "c": 28.636}, "sites": [["Bi", "6c", 0, 0, 0.4008], ["Se", "3a", 0, 0, 0], ["Se", "6c", 0, 0, 0.2117]]}}, "measured": ["Measured at an unlisted temperature: a = 4.143 Å and c = 28.636 Å (Nakajima, Journal of Physics and Chemistry of Solids, 1963; COD 9011965). The relaxed volume is 1.1% larger. In the measured cell, the relaxed fractional coordinates put every atom within 0.08 Å of its measured place."], "notes_on_the_results": {"notes": ["Relaxed Bi₂Se₃: space group R-3m, 5 atoms in the primitive cell, 28.69 Å³ per atom, 7.58 g/cm³", "Neighbours: Bi has 6 Se (3 at 2.85 and 3 at 3.06 Å) [BiSe₆ octahedron, angles 85 to 93°]. Se1 has 6 Bi at 3.06 Å. Se2 has 3 Bi at 2.85 Å.", "The strongest bonds, judged by their lengths, form layers, and the shortest contact between those is Se–Se at 3.66 Å.", "Formation energy: −0.408 eV per atom, from rhombohedral Bi (space group R-3m) and trigonal Se (space group P3_121).", "Magnetism: no moments survive from a start with parallel spins.", "Band gap (OFR2): 0.46 eV, direct, at Γ. Spin–orbit coupling, which is left out, may narrow or close this gap. In our tests on 266 insulators with bismuth, pooled over methods from PBE and r²SCAN to hybrids and G₀W₀, it took 0.45 eV off the gap in the median, and up to 1.7."]}, "run_times": {"this_calculation": ["VASP, OFR2 single point (5 atoms, 49 k-points, spin-polarised, light settings): 49 s on 4 vCPUs (Intel Xeon).", "The learned potential PET-OMat, finite-difference Hessian to precondition DFT's relaxation, 2 runs (5 atoms): 8 to 10 s each on 4 vCPUs (AMD EPYC).", "VASP, OFR2 relaxation (5 atoms, 100 k-points, 5 steps): 3.5 min on 4 vCPUs (Intel Xeon).", "VASP, OFR2 relaxation (5 atoms, 147 k-points, 3 steps): 1.9 min on 16 vCPUs (AMD EPYC).", "VASP, OFR2 single point with band energies (5 atoms, 147 k-points, bands at 111 k-points): 2.1 min on 4 vCPUs (AMD EPYC).", "Together these used 58 vCPU-minutes."]}}